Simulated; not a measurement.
{"formula": "FeGaF5", "space_group": "C2/m", "property": "magnetic ground state among collinear orders", "method": {"name": "r²SCAN+U (U = 2.5 eV on Fe)", "program": "dft", "known_error": "On oxides and halides with a U in our tests, it told rightly whether a magnet has a net moment or is an antiferromagnet in 158 of 184, missed measured ordered moments by 0.3 μB on average, and gave an order to 10 of 11 that really have none. Its competing phases and elements may have used any of our builds. Put on one zero, their energies agreed within 0.13 meV per atom in nine of ten, but about one magnetic run in fifty ended in another state."}, "notes": ["The moments are spins alone, and a site's is that within a sphere whose radius is about 0.4 of its atom's shortest bond.", "A label such as F2 counts that element's sites, in the structure's order.", "In our tests on five chlorides and bromides, the gap in r²SCAN with a U was up to 1.5 eV too narrow. We have tested no fluoride, whose gap may be several eV too narrow.", "With a U, an order of the d orbitals can distort a crystal far more than it really does."], "caution": "Some of these results are doubtful; see the notes after them.", "values": {"magnetic_order": "antiferromagnetic", "kind_of_order_is_decided_in_this_method": true, "net_moment_μB_per_formula_unit": 0.0, "site_moments_μB": {"Fe": [3.41, -3.41], "F2": [0.04, -0.04]}, "list_of_orders": [{"order": "the ground state's order (spins opposed in all of the Fe–Fe pairs at 3.71 Å, half at 5.28 Å and all at 6.29 Å)", "energy_meV_per_magnetic_atom": -2.5}, {"order": "spins opposed in all of the Fe–Fe pairs at 3.71 Å, half at 5.28 Å and none at 6.29 Å", "energy_meV_per_magnetic_atom": -2.5}, {"order": "spins opposed in half of the Fe–Fe pairs at 3.71 Å, 3/4 at 5.28 Å and none at 6.29 Å", "energy_meV_per_magnetic_atom": -1.7}, {"order": "spins opposed in half of the Fe–Fe pairs at 3.71 Å, half at 5.28 Å and all at 6.29 Å", "energy_meV_per_magnetic_atom": -1.5}, {"order": "parallel spins", "energy_meV_per_magnetic_atom": 0}]}, "structure": {"cell": {"a": 9.65, "b": 3.709, "c": 6.259, "beta": 128.48}, "sites": [["Fe", "2a", 0, 0, 0], ["Ga", "2d", 0, 0.5, 0.5], ["F", "2c", 0, 0, 0.5], ["F", "4i", 0.2525, 0, 0.2934], ["F", "4i", 0.4752, 0, 0.1754]], "relaxed_in": "r²SCAN+U (U = 2.5 eV on Fe)", "starting_structure": "a calculated one from the Alexandria database"}, "ground_state": {"method": "r²SCAN+U", "program": "dft", "energy_above_hull_meV_per_atom": 27}, "notes_on_the_results": {"notes": ["By their coarse meshes of k-points, the list's energies can be several meV off.", "The crystal's relaxation began in space group C2/c with 14 atoms in the primitive cell, and ended within 0.03 Å of the higher symmetry of space group C2/m.", "Spins are opposed in all of the Fe–Fe pairs at 3.71 Å and in half at 5.17 Å. The spins form alternating (−1 1 1) layers, 3.2 Å apart.", "This is the lowest state found from ten collinear starts. The list's distances and energies, per Fe, are from rougher runs with fewer k-points, on the structure relaxed from parallel spins. With the two compared states relaxed and with the full k-points, this state lies 6.0 meV per Fe below parallel spins. The list leaves out further states, from −1.3 up.", "The electrons with a U may settle in several states, and this is the lowest that a search found in this cell. The orbitals with a U have less symmetry than the starting structure, and the atoms were free to follow."]}}